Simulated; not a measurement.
{"formula": "NaGe3P3", "space_group": "Pmc2_1", "property": "relaxed structure and ground state", "method": {"name": "r²SCAN", "program": "VASP 6.6.1", "in_general": "The crystal is relaxed with density functional theory in VASP, a plane-wave PAW code, using r²SCAN, a meta-GGA functional, with spin. DFT starts from a learned potential's guess (PET-MAD or PET-OMat) where that lies near the starting structure, and from the starting structure too where the guess goes far. A few collinear magnetic orders are tried wherever a moment survives, and the relaxation keeps the starting symmetry unless such an order lowers it. All this is at 0 K, for perfectly ordered crystals, without zero-point energy, spin–orbit coupling, a Hubbard U or long-range dispersion forces. VASP gives the energies, forces and stresses, and our own optimiser moves the atoms and the cell, with the stress corrected for the finite cutoff."}, "values": {"volume_Å3_per_atom": 22.74, "density_g_per_cm3": 3.48, "formation_energy_eV_per_atom": -0.222, "cohesive_energy_eV_per_atom": 3.49, "band_gap_eV": 1.38, "least_direct_gap_eV": 1.7, "magnetic_order": "none"}, "structure": {"cell": {"a": 3.63, "b": 8.398, "c": 10.441}, "sites": [["Na", "2a", 0, 0.1358, 0], ["Ge", "2a", 0, 0.204, 0.2852], ["Ge", "2a", 0, 0.5027, 0.8508], ["Ge", "2b", 0.5, 0.3157, 0.5856], ["P", "2a", 0, 0.2718, 0.7215], ["P", "2b", 0.5, 0.1274, 0.4225], ["P", "2b", 0.5, 0.4347, 0.9877]], "relaxed_in": "r²SCAN", "starting_structure": "a measured one from the Crystallography Open Database", "before_relaxation": {"space_group": "Pmc2_1", "cell": {"a": 3.628, "b": 8.407, "c": 10.332}, "sites": [["Na", "2a", 0, 0.13, 0], ["Ge", "2a", 0, 0.2058, 0.277], ["Ge", "2a", 0, 0.4969, 0.8549], ["Ge", "2b", 0.5, 0.3148, 0.588], ["P", "2a", 0, 0.2654, 0.7242], ["P", "2b", 0.5, 0.1288, 0.423], ["P", "2b", 0.5, 0.4323, 0.9948]]}}, "measured": ["Measured at 93 K: a = 3.628 Å, b = 8.407 Å and c = 10.332 Å (Feng et al., Dalton Transactions, 2011; COD 7017702). The relaxed volume is 1.0% larger. In the measured cell, the relaxed fractional coordinates put every atom within 0.10 Å of its measured place. One Ge atom's nearest Na in the measured crystal lies at 2.93 Å, and in the relaxed one those two lie 3.03 Å apart. Either the calculation or the measurement may be at fault, since published coordinates are often much less sure than the cell."], "notes_on_the_results": {"notes": ["Relaxed NaGe₃P₃: space group Pmc2_1, 14 atoms in the primitive cell, 22.74 Å³ per atom, 3.48 g/cm³", "Neighbours: Na has 5 P (2 at 2.97, 2 at 3.10 and 1 at 3.12 Å) and 1 Ge at 3.03 Å. Ge1 has 2 P at 2.40 Å, 1 Ge at 2.56 Å and 1 Na at 3.03 Å. Ge2 has 3 P (1 at 2.36 and 2 at 2.38 Å) and 1 Ge at 2.56 Å [GeP₃, with angles of 98 and 99°]. Ge3 has 4 P (1 at 2.32 and 3 at 2.33 Å) [GeP₄ tetrahedron, angles 102 to 114°]. P1 has 3 Ge (2 at 2.33 and 1 at 2.36 Å) and 1 Na at 3.12 Å. P2 and P3 have 3 Ge at 2.32 to 2.40 Å and 2 Na at 2.97 to 3.10 Å. The shortest Na–Na distance is 3.63 Å.", "Formation energy: −0.222 eV per atom, from bcc Na (space group Im-3m), Ge (space group Fd-3m) and black P (space group Cmce; measured enthalpies usually start from red P or else from white P, which lies higher).", "Magnetism: no moments survive from a start with parallel spins.", "Band gap (r²SCAN): 1.38 eV, indirect, from the zone-boundary point k = (0, 0.5, 0) to the zone-boundary point k = (0.5, 0, 0). The least direct gap is 1.70 eV, at a point near k = (0, 0, 0.44). Here k is in the reciprocal axes of the conventional cell."]}, "run_times": {"this_calculation": ["VASP, r²SCAN single point, 2 runs (14 atoms): 4.8 min (72 k-points) and 6.5 min (16 k-points, spin-polarised, light settings) on 4 vCPUs.", "The learned potential PET-OMat, finite-difference Hessian to precondition DFT's relaxation (14 atoms): 9 s on 4 vCPUs (AMD EPYC).", "VASP, r²SCAN relaxation (14 atoms, 16 k-points, 3 steps): 4.1 min on 16 vCPUs (AMD EPYC).", "VASP, r²SCAN single point with band energies (14 atoms, 32 k-points, bands at 105 k-points): 7.7 min on 16 vCPUs (AMD EPYC).", "Together these used 3.9 vCPU-hours."]}}